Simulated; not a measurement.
{"what": "The passage of one Co atom through graphene with a six-atom hole (one ring) whose 6 rim atoms each carry one H.", "series": ["Metals through graphene with a six-atom hole (one ring) whose 6 rim atoms each carry one H (the metal changes)", "Co through openings in graphene (the opening changes)", "Co through sheets with a six-atom hole (one ring) whose 6 rim atoms each carry one H (the sheet changes)"], "method": "Plane-wave PAW DFT in our DFT code, with a smooth cutoff about 510 eV, Gaussian smearing of 0.05 eV, a dipole correction and a search for lower electronic states at each minimum and top. Structures, and every value that names no other method, are from r²SCAN+rVV10 on a shifted 2×2 k-mesh, at its own lattice constant. The values of HSE06+rVV10, rev-vdW-DF2, RPBE are single points at those structures, and not their own minima or saddles. HSE06's rVV10 has our DFT code's own fitted damping. RPBE has no dispersion. Each value under energies includes the change that r²SCAN+rVV10 gave on a shifted 4×4 k-mesh. The periodic cell is neutral, with one guest, and the sheet free-standing, with no substrate, metal film or field. Energies are static, with no zero-point or thermal terms, and with collinear spin and no spin–orbit coupling.", "search": "The learned potential PET-MAD-S 1.6 proposed the structures: it dropped the atom on up to ten spots of each face (or of one, where they're alike) and put it at 16 random places in the sheet, all within 3.4 Å of the defect's middle, and relaxed 6 ways through, of which 1 had its minima relaxed in DFT. The minima and tops given here were then relaxed in r²SCAN+rVV10, with every atom free and the cell fixed, the tops by a climbing elastic band. The atom was also dropped into the widest channel in r²SCAN+rVV10 itself. The path is the lowest over all those hops, which may be joined through copies by symmetry. Hops that looked far lower than the highest weren't climbed. No path was tried on which the atom stays behind in place of one of the sheet's, so a lower route may exist.", "lab_check": "The barriers are unchecked, as we found no measured one for a metal's passage through a known opening. Against related measurements, mostly on supported sheets or bulk crystals, r²SCAN+rVV10 missed two of our marks. Taking a top under the free atom's energy plus 0.3 eV as passable, it gave 4 of 5 reported outcomes (3 of them inferred with DFT's help), but not the only one that was blocked, Au at bilayer silica. For K on graphene it gave a binding 46% (0.46 eV) stronger, and a height just over 7% lower, than those on graphite, against marks of 25% and 7%. It met our marks on 6 bond lengths in graphene's holes (1.2% off on average; 4 are EXAFS fits of N-doped carbon powders) and on adatoms' sites and magnetism (5 of 6 right, but not Co's site).", "known_errors": "The search can miss a lower path or minimum. A second one, with other random starts and twice the effort, moved 5 of 58 random cases' barriers by over 0.1 eV: one down by 0.4 eV (53%), and four up by 8 to 14%. Another learned potential led DFT to a barrier over 0.1 eV lower in 2 of 27 (by 4 to 5%), and to such a deeper minimum in 1 of 28 (by 7% of its binding). Cells about twice as large moved 10 barriers by 0.05 eV on average (1.5% of their mean, but 45% of the smallest), and their binding energies by up to 7%, though the cases that depend most on the k-mesh weren't among them. In 4 cases VASP, on the same structures, differed by up to 0.02 eV in the barrier (at most 8%) and up to 0.13 eV in the binding energy (29% of that one).", "definitions": "A minimum counts if the guest has pulled none of the sheet's atoms from its place and lies within 4.2 Å of the defect's axis, or else only where no other was found. A landing is the lowest such one that an atom dropped from that side relaxed into, which can lie within the sheet, or at which the proposed paths stopped at over 0.5 Å from the middle on that side, if the way from there has the same top. A barrier is the path's top over that landing, so it leaves out the energy to get away again afterwards. The binding energy is the free atom's and the empty sheet's, less that of the deepest minimum that counts, which needn't lie on the path. A height is over the sheet's middle plane, as that lies about the atom. The solid metal is hcp Co.", "empty_sheet": {"cell": "C66H6", "unstrained_lattice_constant_A": 2.455, "faces_are_alike": true, "widest_straight_channel_radius_to_the_nuclei_A": 1.82, "buckling_A": 0.02, "cell_moment_muB": {"r²SCAN+rVV10": 0.0, "HSE06+rVV10": 0.0, "rev-vdW-DF2": 0.0, "RPBE": 0.0}, "work_function_of_the_upper_face_eV": 4.26, "about": "This is the lowest form that was found from starts near the plain cut. One whose atoms have hopped to other sites could be lower.", "largest_move_as_the_opening_relaxed_A": 0.13}, "free_atom_moment_muB": {"r²SCAN+rVV10": 3.0, "HSE06+rVV10": 3.0, "rev-vdW-DF2": 3.0, "RPBE": 3.0}, "outcome": "In r²SCAN+rVV10 the cell's moment is 3 μB at the upper landing and 1 at the top, so the barrier assumes that the spin changes freely on the way.", "energies": {"barrier_from_above_eV": {"r²SCAN+rVV10": 1.01, "HSE06+rVV10": 1.13, "rev-vdW-DF2": 0.62, "RPBE": 0.8}, "binding_energy_eV": {"r²SCAN+rVV10": 1.29, "HSE06+rVV10": 0.74, "rev-vdW-DF2": 1.17, "RPBE": 0.66}, "top_over_the_free_atom_eV": {"r²SCAN+rVV10": -0.29, "HSE06+rVV10": 0.4, "rev-vdW-DF2": -0.55, "RPBE": 0.14}, "deepest_minimum_over_the_solid_metal_eV": {"r²SCAN+rVV10": 3.6}, "top_over_the_solid_metal_eV": {"r²SCAN+rVV10": 4.61}, "deepest_minimum_over_an_adatom_on_the_perfect_sheet_eV": {"r²SCAN+rVV10": -0.47, "HSE06+rVV10": -0.46, "rev-vdW-DF2": -0.39, "RPBE": -0.52}, "top_over_an_adatom_on_the_perfect_sheet_eV": {"r²SCAN+rVV10": 0.54, "HSE06+rVV10": 0.67, "rev-vdW-DF2": 0.23, "RPBE": 0.28}}, "agreement": {"barrier_from_above": "The 4 functionals span 0.51 eV (50% of r²SCAN+rVV10's value), and agree on the sign.", "binding_energy": "The 4 functionals span 0.63 eV (49% of r²SCAN+rVV10's value), and agree on the sign.", "top_over_the_free_atom": "The 4 functionals span 0.95 eV (328% of r²SCAN+rVV10's value), and differ in sign."}, "rates": {"about": "log₁₀ of the passages a second of an atom at the upper landing, by Arrhenius's law with an assumed, and not calculated, attempt frequency of 10¹³ per second. It leaves out getting away on the far side, and the atom's leaving by easier ways.", "at_100_C": {"r²SCAN+rVV10": -0.6, "HSE06+rVV10": -2.3, "rev-vdW-DF2": 4.6, "RPBE": 2.2, "spread_in_decades": 6.9}, "at_400_C": {"r²SCAN+rVV10": 5.4, "HSE06+rVV10": 4.5, "rev-vdW-DF2": 8.4, "RPBE": 7.0, "spread_in_decades": 3.8}}, "landing_from_above": {"height_A": 1.52, "nearest_neighbours_A": {"C": [2.12, 2.12, 2.18, 2.18]}, "guest_hirshfeld_moment_muB": 2.66, "guest_bader_charge_e": 0.44, "largest_move_of_a_sheet_atom_A": 0.72, "cell_moment_muB": {"r²SCAN+rVV10": 3.0, "HSE06+rVV10": 3.0, "rev-vdW-DF2": 2.77, "RPBE": 3.0}, "work_function_of_the_upper_face_eV": 4.09}, "top_of_the_path": {"height_A": -0.33, "nearest_neighbours_A": {"H": [1.74], "C": [1.9]}, "guest_hirshfeld_moment_muB": 1.54, "guest_bader_charge_e": 0.53, "largest_move_of_a_sheet_atom_A": 1.15, "cell_moment_muB": {"r²SCAN+rVV10": 1.0, "HSE06+rVV10": 1.0, "rev-vdW-DF2": 1.0, "RPBE": 1.0}, "work_function_of_the_upper_face_eV": 4.0, "energy_of_bending_the_sheet_alone_eV": 1.19}, "path": {"about": "From above to below, in r²SCAN+rVV10, without the finer mesh. Energies count from the landing from above, and the images' include the smearing's entropy.", "steps": [{"minimum_eV": 0.0, "height_A": 1.52, "nearest_neighbours_A": {"C": [2.12, 2.12, 2.18, 2.18]}}, {"hop": "climbed", "top_eV": 1.01, "images_height_A": [1.52, 1.28, 0.75, 0.08, -0.03, -0.08, -0.33, -1.13, -1.52], "images_eV": [0.0, 0.34, 0.96, 0.77, 0.96, 0.78, 1.01, 0.38, 0.0], "images_cell_moment_muB": [3.0, 3.0, 3.0, 1.0, 1.0, 1.0, 1.0, 3.0, 3.0], "its_dips_relaxed": [{"minimum_eV": 0.0, "height_A": -1.53, "nearest_neighbours_A": {"C": [2.12, 2.13, 2.18, 2.18]}}, {"minimum_eV": 0.0, "height_A": -1.53, "nearest_neighbours_A": {"C": [2.12, 2.12, 2.18, 2.18]}}]}, {"minimum_eV": 0.0, "height_A": -1.52, "nearest_neighbours_A": {"C": [2.12, 2.12, 2.18, 2.18]}}], "crosses_this_far_from_the_axis_A": 1.0}, "structures": {"about": "Cartesian positions in Å, from r²SCAN+rVV10, of the guest and of 24 of the sheet's atoms about its way.", "cell": [[14.728, 0.0, 0.0], [-7.364, 12.755, 0.0], [0.0, 0.0, 14.0]], "empty": ["C -1.22 3.55 0.00", "C 0.00 2.89 -0.01", "C 2.47 -2.83 0.00", "C 2.51 -1.45 0.00", "C 2.51 1.45 -0.01", "C 3.69 0.72 0.00", "C 1.22 3.55 -0.01", "C 2.47 2.83 -0.01", "C 3.69 -0.72 0.00", "C -3.69 0.72 0.00", "C -2.47 -2.83 0.01", "C -1.22 -3.55 0.01", "C -3.69 -0.72 0.00", "C -2.51 -1.45 0.01", "C -2.50 1.45 0.00", "C -2.47 2.83 0.00", "C 0.00 -2.89 0.01", "C 1.22 -3.55 0.00", "H -1.57 -0.91 0.01", "H -1.57 0.91 0.00", "H 0.00 1.82 -0.01", "H 1.57 0.91 -0.01", "H 1.57 -0.91 0.00", "H 0.00 -1.82 0.01"], "landing_from_above": ["Co 1.22 -2.10 1.32", "C -1.22 3.55 0.15", "C 0.00 2.89 0.17", "C 2.47 -2.85 -0.30", "C 2.47 -1.42 -0.25", "C 2.50 1.44 0.02", "C 3.69 0.72 -0.04", "C 1.22 3.55 0.12", "C 2.47 2.83 0.07", "C 3.69 -0.71 -0.11", "C -3.68 0.72 0.14", "C -2.47 -2.84 -0.03", "C -1.23 -3.55 -0.10", "C -3.68 -0.72 0.09", "C -2.50 -1.45 0.05", "C -2.50 1.44 0.19", "C -2.47 2.83 0.16", "C -0.01 -2.85 -0.25", "C 1.23 -3.56 -0.30", "H -1.56 -0.92 0.09", "H -1.57 0.91 0.25", "H 0.00 1.82 0.21", "H 1.58 0.89 0.06", "H 1.65 -0.88 -0.71", "H -0.06 -1.87 -0.71"], "top_of_the_path": ["Co 0.84 -0.55 -0.24", "C -1.22 3.55 -0.12", "C 0.00 2.89 -0.14", "C 2.47 -2.84 0.23", "C 2.47 -1.41 0.24", "C 2.51 1.43 -0.33", "C 3.69 0.70 -0.12", "C 1.21 3.55 -0.19", "C 2.46 2.82 -0.20", "C 3.70 -0.71 0.01", "C -3.69 0.72 -0.03", "C -2.47 -2.83 0.10", "C -1.22 -3.55 0.17", "C -3.69 -0.72 0.01", "C -2.51 -1.45 0.07", "C -2.51 1.45 -0.08", "C -2.47 2.83 -0.08", "C 0.00 -2.89 0.30", "C 1.23 -3.56 0.25", "H -1.58 -0.91 0.08", "H -1.58 0.91 -0.11", "H 0.01 1.81 -0.06", "H 1.66 0.96 -0.86", "H 1.87 -0.92 1.11", "H -0.04 -1.85 0.69"]}, "run_times": ["relaxation with r²SCAN+rVV10 in our DFT code (2 atoms): 4 s on 8 vCPUs (AMD EPYC).", "starting structures, relaxed by the learned potential PET-MAD-S 1.6 (72 atoms): 65 s on 4 vCPUs (AMD EPYC).", "r²SCAN+rVV10 relaxations in our DFT code, with searches for lower electronic states, 12 runs (72 to 73 atoms): 57 to 864 s each on 16 vCPUs (AMD EPYC).", "a search for resting places and paths, by the learned potential PET-MAD-S 1.6 (73 atoms): 712 s on 8 vCPUs (AMD EPYC).", "r²SCAN+rVV10 climbing elastic band in our DFT code, with a search for lower electronic states at its top (73 atoms): 1,648 s on 16 vCPUs (AMD EPYC).", "single points in our DFT code, with searches for lower electronic states, by r²SCAN+rVV10, rev-vdW-DF2, RPBE, 4 runs (1 to 73 atoms): 174 to 365 s each on 16 vCPUs (AMD EPYC, Intel Xeon).", "HSE06+rVV10 single point in our DFT code, started from r²SCAN+rVV10's, with searches for lower electronic states, 4 runs (1 to 73 atoms): 26 to 36 s each on one H200.", "single points in our DFT code, with searches for lower electronic states, by r²SCAN+rVV10 (72 atoms): 98 s on 16 vCPUs (AMD EPYC).", "r²SCAN+rVV10 relaxation of the solid metal in our DFT code (2 atoms): 12 s on 8 vCPUs (AMD EPYC)."]}